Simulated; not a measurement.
{"formula": "RbSrCeCl6", "space_group": "P-31c", "property": "refractive index and optical absorption", "method": {"name": "r²SCAN+U by independent particles, moved to HSE06's gap, without excitons, local fields, phonons or spin–orbit coupling", "program": "dft", "known_error": "We have no test on magnets, and in our tests on 54 other crystals with direct gaps over 1.2 eV, it missed the refractive index measured below the gap by 3% on average."}, "notes": ["Spin–orbit coupling, which is left out, splits a partly filled f shell, and may change the gap and this spectrum markedly.", "The onsets share the error of HSE06's gap. We have no test on such magnets, and in our tests on 44 magnetic insulators of 3d metals HSE06 missed the measured gap by 0.7 eV on average.", "The remaining notes are on the crystal's structure and ground state.", "In our tests on UO₂, CeO₂ and CeF₃, the gap in r²SCAN+U was about 1 to 3 eV too narrow (against the measured gaps in Chen and Kaltsoyannis, J. Phys. Chem. C 126, 11426, 2022; Lukens et al., Chemical Science, 2023; and Itoh et al., Journal of Luminescence, 2009).", "r²SCAN+U can choose the wrong magnetic order, or give one to a crystal that really has none."], "caution": "Some of these results are doubtful; see the notes after them.", "structure": {"cell": {"a": 7.509, "c": 13.523}, "sites": [["Rb", "2b", 0, 0, 0], ["Sr", "2c", "1/3", "2/3", 0.25], ["Ce", "2d", "2/3", "1/3", 0.25], ["Cl", "12i", 0.0123, 0.3747, 0.6361]], "relaxed_in": "r²SCAN+U (U = 1 eV on Ce)", "starting_structure": "a calculated one from the Alexandria database"}, "values": {"refractive_index_at_long_wavelengths": 1.52, "electronic_permittivity": 2.32, "refractive_index_at_589_nm": 1.54, "refractive_index_at_589_nm_by_polarisation": {"across c": 1.54, "along c": 1.52}, "birefringence_at_long_wavelengths": 0.019, "birefringence_at_589_nm": 0.02, "abbe_number": 62, "onset_of_direct_absorption_at_1_per_μm_eV": 6.39, "onset_above_band_gap_eV": 1.52, "onset_of_direct_absorption_at_10_per_μm_eV": 7.98, "direct_absorption_at_589_nm_per_μm": 0, "efficiency_of_an_ideal_solar_cell_0.5_μm_thick_by_direct_absorption_percent": 0.0}, "ground_state": {"method": "r²SCAN+U", "program": "dft", "energy_above_hull_meV_per_atom": 49, "magnetic_order": "ferromagnetic", "kind_of_order_is_decided_in_this_method": false}, "notes_on_the_results": {"notes": ["Every transition is moved up by 2.69 eV, which makes the least direct gap 4.86 eV, as in HSE06. That is also its band gap.", "The transition across r²SCAN+U's least direct gap, at L, is forbidden or nearly so: its Kane energy 2|p|²/m is under 0.01 eV. No transition at that point up to 3.0 eV higher has a mean Kane energy of 1 eV.", "Direct absorption that is under 1 per μm, but can still matter in a thick piece, begins at the least direct gap of 4.86 eV.", "The polarisations' onsets lie close together: their spread, from where one reaches 1 per μm to where all do, is 0.02 eV.", "Up to 12 eV, the mean ε₂, smoothed by 0.1 eV, has peaks of 0.21 at 6.5 eV, 0.69 at 8.5 eV, 3.5 at 9.3 eV and 4.0 at 11.2 eV.", "The shift exceeds the gap that it corrects, so the strength of the absorption near the edge is uncertain. Where that absorption is strong, the index is uncertain too, even at long wavelengths. In a magnet one shift for all transitions is crude, and those within an ion's own shell, which colour many such crystals, are missing. r²SCAN+U misplaces the f levels of Ce, so the transitions from or to them are unreliable.", "The remaining notes are on the crystal's structure and ground state.", "The magnetic order is undecided, since the lowest states are too close to rank with confidence. The spins lie 7.5 Å or more apart and hardly couple, so they would be paramagnetic at all but the lowest temperatures."]}, "run_times": {"this_property": ["HSE06 single point with band energies (18 atoms, 12 k-points, bands at 2 k-points, spin-polarised): 6.3 min on 16 vCPUs (Intel Xeon).", "r²SCAN+U single point with independent-particle optics, 2 runs (18 atoms, 75 k-points, spin-polarised): 50 s (1 k-point for the optics, 72 empty bands) and 16 min (146 empty bands, k·p interpolation between the k-points) on 16 vCPUs (Intel Xeon).", "Together these used 6.3 vCPU-hours."]}}